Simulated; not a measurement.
{"formula": "NaRhBr4", "space_group": "C2/m", "property": "spin–orbit splittings at the band edges", "method": {"name": "r²SCAN with spin–orbit coupling", "program": "dft", "known_error": "In our tests on 11 semiconductors with no atom heavier than tellurium, r²SCAN's split-off energies were typically 5% under the measured ones (in Carrier and Wei, arXiv:cond-mat/0403409), while its gaps are usually too narrow, and its spin splittings have had only one test against measurement (Sakano et al., arXiv:1205.3005)."}, "notes": ["The bands, and so the gap, were made self-consistent with spin–orbit coupling, with no atom moved.", "The crystal has an inversion, which with time reversal keeps every level twofold, so no band's spins are split.", "Coordinates of k are in the reciprocal axes of the conventional cell."], "caution": "The crystal's structure or ground state is in some doubt; see the notes after the results.", "values": {"r²SCAN_gap_without_the_coupling_eV": 0.97, "r²SCAN_gap_with_the_coupling_eV": 0.96, "valence_top_at": "near k = (0.33, 0, 0.33)", "conduction_bottom_at": "near k = (1, 0.28, −0.04)", "valence_spin_splitting_meV": 0, "valence_spin_splitting_coefficient_α_eV_Å": 0, "conduction_spin_splitting_meV": 0, "conduction_spin_splitting_coefficient_α_eV_Å": 0}, "structure": {"cell": {"a": 11.818, "b": 3.761, "c": 7.149, "beta": 102.87}, "sites": [["Na", "2a", 0, 0, 0], ["Rh", "2d", 0, 0.5, 0.5], ["Br", "4i", 0.1183, 0, 0.4107], ["Br", "4i", 0.3701, 0, 0.1709]], "relaxed_in": "r²SCAN+rVV10", "starting_structure": "a calculated one from the Alexandria database"}, "ground_state": {"method": "r²SCAN+rVV10", "program": "dft", "energy_above_hull_meV_per_atom": 59, "magnetic_order": "none"}, "notes_on_the_results": {"notes": ["Without the coupling, neither edge is a threefold level that lies clear of the other bands, so no split-off energy is given.", "The remaining notes are on the crystal's structure and ground state.", "In our tests on compounds of Rh, Ir, Pd, Pt or Au with oxygen or a halogen, so narrow a gap in r²SCAN+rVV10 was typically 45 to 65% narrower than HSE06's, which may itself be too wide."]}, "run_times": {"this_property": ["r²SCAN single point, 2 runs (6 atoms): 7 s (60 k-points) and 12 s (288 k-points) on 4 vCPUs (Intel Xeon).", "r²SCAN single point with band energies (6 atoms, 144 k-points, bands at 235 k-points): 8 s on 16 vCPUs (Intel Xeon).", "r²SCAN single point with band energies (6 atoms, 144 k-points, bands at 54 k-points): 13 s on 4 vCPUs (Intel Xeon).", "r²SCAN+SOC single point with band energies (6 atoms, 108 k-points, with a search for the band edges over many further k-points): 8 s on 16 vCPUs (Intel Xeon).", "Together these used 6.4 vCPU-minutes."]}}